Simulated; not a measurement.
{"formula": "Cu2MgI4", "space_group": "P-42m", "property": "Bader charges", "method": {"name": "r²SCAN+rVV10, with Bader's analysis of the density", "program": "our DFT code", "known_error": "In our tests on over 100 crystals, our DFT code's and VASP's mean charges of an element differed by 0.01 e in the median, and by about 0.3 e at most, in perchlorates, where our DFT code's match a calculation with all the electrons."}, "notes": ["A Bader charge is not an oxidation state: in a salt it's usually smaller, and in an alloy it also counts how the atoms share the space.", "Our own script averages the atoms' charges, and gives any maximum of the density on a bond between two like atoms of a non-metal or metalloid to those atoms.", "The values leave out spin–orbit coupling.", "The remaining notes are on the crystal's structure and ground state.", "r²SCAN binds monovalent Cu in halides too weakly against divalent Cu and the metal, by 0.3 to 0.5 eV for each Cu atom in our tests against measurement. So it makes the real CuCl, CuBr and CuI unstable, and halides with less Cu too stable.", "r²SCAN+rVV10 puts Cu's and Ag's filled d levels too high, so such a compound's gap is typically 1 to 2 eV too narrow, and can close.", "With spin–orbit coupling a gap in r²SCAN+rVV10 is usually too narrow, so it needn't be nearer the real one than the gap without."], "structure": {"cell": {"a": 6.065, "c": 6.031}, "sites": [["Cu", "2e", 0.5, 0, 0], ["Mg", "1b", 0.5, 0.5, 0.5], ["I", "4n", 0.2364, 0.2364, 0.2457]], "relaxed_in": "r²SCAN+rVV10", "starting_structure": "a calculated one from the Alexandria database"}, "values": {"mean_charges_e": {"Cu": 0.38, "Mg": 1.64, "I": -0.6}, "mean_basin_volumes_Å3": {"Cu": 16.8, "Mg": 7.2, "I": 45.3}}, "ground_state": {"method": "r²SCAN+rVV10", "program": "our DFT code", "energy_above_hull_meV_per_atom": 56, "magnetic_order": "none"}, "run_times": {"this_property": ["Our DFT code, r²SCAN+rVV10 single point with Bader charges (7 atoms, 180 k-points): 40 s on 4 vCPUs (Intel Xeon)."]}}